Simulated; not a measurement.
{"formula": "KNa4BiO5", "space_group": "C2/m", "property": "orbital make-up of the electronic states", "method": {"name": "r²SCAN, with Löwdin's projections of the states", "program": "our DFT code", "known_error": "In our tests on 61 crystals, our DFT code and VASP agreed within 0.05 eV on a centre and 1 point on a share nine times in ten, but another choice of orbitals often changes a share by 10 to 60% of itself, and typically moves a centre by 0.1 eV, or by 0.3 for an early metal's d and 0.7 for a metal's p."}, "notes": ["Our DFT code projects the states on free atoms' orbitals, made orthogonal by Löwdin's method, and our own script averages over energy, so counts and shares are approximate.", "A shell's centre is the mean energy of the middle 80% of its filled states, over all its element's atoms, and its marks are the means around their 10% and 90% points. Its count includes its share of the bonds, so a formally empty shell has one too.", "What a shell has below the lowest energy that is counted, as in the 2s bands of N, O and F, is left out, so its count can be short.", "Energies are from the valence-band top, and states are counted down to −12 eV, or −17 for K 3p and Bi 6s. A shell may have gaps between its marks, so its centre is a mean and needn't be a level. Weight in a distant band can pull a mark far out, and the centre too.", "The shares of the highest filled and the lowest empty state are means over any states that are degenerate with them. Those within 0.3 eV can differ, since a flatter band nearby can outweigh that state.", "These states are calculated without spin–orbit coupling, which would split Bi 6p.", "The remaining notes are on the crystal's structure and ground state.", "The gap in r²SCAN is typically 20 to 30% too narrow, by our tests."], "caution": "Some of these results are doubtful; see the notes after them.", "structure": {"cell": {"a": 10.932, "b": 4.513, "c": 7.228, "beta": 106.86}, "sites": [["K", "2a", 0, 0, 0], ["Na", "4i", 0.3138, 0, 0.222], ["Na", "4i", 0.3179, 0, 0.628], ["Bi", "2c", 0, 0, 0.5], ["O", "2d", 0, 0.5, 0.5], ["O", "4i", 0.1405, 0, 0.3538], ["O", "4i", 0.1471, 0, 0.7675]], "relaxed_in": "r²SCAN", "starting_structure": "a calculated one, made by putting other elements into a structure from the Materials Project or the Crystallography Open Database and relaxing it with the learned potential PET-OMat"}, "values": {"filled_shells": {"K 3p": {"electrons_per_atom": 6.0, "centre_eV": -12.35, "lower_mark_eV": -12.7, "upper_mark_eV": -12.0}, "Bi 6s": {"electrons_per_atom": 1.1, "centre_eV": -8.15, "lower_mark_eV": -8.7, "upper_mark_eV": -7.4}, "Bi 6p": {"electrons_per_atom": 1.2, "centre_eV": -3.14, "lower_mark_eV": -4.0, "upper_mark_eV": -2.4}, "O 2p": {"electrons_per_atom": 5.2, "centre_eV": -1.12, "lower_mark_eV": -3.2, "upper_mark_eV": -0.3}}, "shares_within_0.3_eV_of_the_valence_band_top_percent": {"O 2p": 98, "the rest": 2}, "shares_within_0.3_eV_of_the_conduction_band_bottom_percent": {"O 2p": 43, "Bi 6s": 12, "the rest": 45}, "shares_of_the_highest_filled_state_percent": {"O 2p": 98, "the rest": 2}, "shares_of_the_lowest_empty_state_percent": {"O 2p": 38, "Bi 6s": 11, "the rest": 52}}, "ground_state": {"method": "r²SCAN", "program": "our DFT code", "energy_above_hull_meV_per_atom": 36, "magnetic_order": "none"}, "notes_on_the_results": {"notes": ["The highest energy at which K 3p holds most of the states is −12.02 eV, and the next band begins 3.25 eV above that.", "The rest of the states lies in shells that aren't named, such as most elements' outer s, or in no orbital, as between the atoms. At the conduction-band bottom it is so large that the named shells are a poor description. Most metals' empty p shells aren't projected on, so their neighbours' counts and shares take in part of that weight."]}, "run_times": {"this_property": ["Our DFT code, r²SCAN single point with density of states (11 atoms, 144 k-points, 1,568-point k-mesh for the density of states): 25 s on 16 vCPUs (Intel Xeon)."]}}